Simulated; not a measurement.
{"material": "monolayer Bi₂Se₃ on Hf(0001)", "family": "contacts to monolayer semiconductors", "design": {"channel": "Bi2Se3", "contact": "Hf", "face": null}, "system": "monolayer Bi₂Se₃ on Hf(0001)", "channel": "Bi₂Se₃", "contact": "Hf", "contact_structure": "hcp", "contact_face": "(0001)", "method": "One unstrained sheet on a slab of the contact, relaxed in r²SCAN+rVV10 by our DFT code, with 0.1 eV of Gaussian smearing, from a structure that the learned potential PET-MAD had chosen and relaxed. The Fermi level and the electrostatic potential are from r²SCAN+rVV10 single points in our DFT code. The work of separation is from r²SCAN+rVV10 single points on the whole and its two parts, in our DFT code. The free sheet's HSE06 band edges, from our DFT code, with spin–orbit shifts from HSE06 runs with and without the coupling in our DFT code, are placed by the electrostatic potential at the sheet's innermost atoms. The values are the cells' weighted mean. The check against measurements used spin–orbit shifts from r²SCAN+rVV10 in VASP, and wasn't repeated with the shifts that are used here.", "check_against_measurements": {"summary": "Against published spectra of 18 monolayers on clean conductors (such as those of Bruix et al.), hole barriers were 0.20 eV off (root mean square, and 0.64 at worst), and the change from one channel to another 0.13 eV off, while three monolayer transistors' electron barriers (Xing et al. and Liu et al.) were 0.16 to 0.63 eV under the calculated ones. The change from one contact to another is much less sure: in those spectra it was 0.23 eV off, no better than predicting no change (0.20), and in devices, mostly of thicker flakes that were calculated as one sheet, it was 0.34 eV off against 0.42, a gain that rests on one laboratory's series, with only 5 of 14 large calculated changes measured at half their size or more. One more measured contact gave no result, as its relaxation didn't settle. A later comparison, with one spectrum each of MoSSe, WSSe, PtTe₂, phosphorene, arsenene and PbI₂ (such as that of Sakano et al.), was worse: their hole barriers were 0.38 eV off (0.73 for phosphorene), and a change of channel 0.41 eV, against 0.73 for predicting none. Beyond those, only the dichalcogenides of Mo and W, PtSe₂, InSe and GaSe were compared. The other properties, the metallic compounds and most of the other contacts weren't.", "properties": {"electron barrier": {"bar": "missed, with an error of 0.23 eV in a change of contact in spectra, against 0.20 for predicting no change, though it met the bar in devices and, over all the spectra, for a change of channel", "least_change_taken_as_resolved": "0.45 eV"}, "hole barrier": {"bar": "missed, with an error of 0.23 eV in a change of contact in spectra, against 0.20 for predicting no change, though it met the bar in devices and, over all the spectra, for a change of channel", "least_change_taken_as_resolved": "0.45 eV"}}, "failed": {"a barrier's change between two contacts, against spectra": "an error in a change of 0.23 eV, against a bar of 0.40 and 0.20 for predicting no change, though it beat that against devices"}}, "limits": "This is an ideal, clean and static contact to an undoped sheet, unlike a metal that is evaporated straight onto one. The free sheet's edges are moved rigidly, which leaves out the contact's screening of the gap and the mixing of their states. Barriers read from transistors can be far lower. Only pure Fe, Co and Ni have spin, and no charge density wave is looked for, though a contact's free top layer can relax into one. The sheet can shift one thin slab's work function by up to about 0.3 eV.", "caution": "Some of these results are doubtful; see the notes after them.", "definitions": "The electron barrier is the sheet's conduction edge less the Fermi level, and the hole barrier the Fermi level less its valence edge. The spacing is between the two facing planes of atoms. The work of separation parts the two without letting either relax.", "free_sheet": {"structure": "quintuple layer", "lattice_A": [4.129, 4.129], "ionisation_energy_eV": 6.283, "electron_affinity_eV": 5.511}, "values": {"electron_barrier_eV": -0.805, "hole_barrier_eV": 1.576, "work_function_of_slab_underside_eV": 4.598, "vacuum_level_change_on_adding_sheet_eV": 0.223, "rigid_work_of_separation_J_per_m2": 5.315, "spacing_between_outer_planes_A": 1.956}, "cells": [{"contact_thickness": "4 planes", "contact_strains": [-0.0099, -0.0099], "area_A2": 103.38, "weight": 0.5, "values": {"electron_barrier_eV": -0.795, "hole_barrier_eV": 1.566, "work_function_of_slab_underside_eV": 4.591, "vacuum_level_change_on_adding_sheet_eV": 0.234, "rigid_work_of_separation_J_per_m2": 5.346, "spacing_between_outer_planes_A": 1.959}, "largest_force_eV_per_A": 0.036, "structure_from_learned_potential": {"cell_A": [[-2.065, 10.729, 0.0], [-8.259, -7.152, 0.0], [0.0, 0.0, 31.812]], "symbols": ["Bi", "Bi", "Se", "Se", "Se", "Bi", "Bi", "Se", "Se", "Se", "Bi", "Bi", "Se", "Se", "Se", "Bi", "Bi", "Se", "Se", "Se", "Bi", "Bi", "Se", "Se", "Se", "Bi", "Bi", "Se", "Se", "Se", "Bi", "Bi", "Se", "Se", "Se", "Hf", "Hf", "Hf", "Hf", "Hf", "Hf", "Hf", "Hf", "Hf", "Hf", "Hf", "Hf", "Hf", "Hf", "Hf", "Hf", "Hf", "Hf", "Hf", "Hf", "Hf", "Hf", "Hf", "Hf", "Hf", "Hf", "Hf", "Hf", "Hf", "Hf", "Hf", "Hf", "Hf", "Hf", "Hf", "Hf", "Hf", "Hf", "Hf", "Hf", "Hf", "Hf", "Hf", "Hf", "Hf", "Hf", "Hf", "Hf"], "positions_A": [[-11.901, 1.886, 23.189], [-11.425, 4.454, 19.094], [-11.9, 4.434, 21.771], [-13.109, 1.388, 16.54], [-9.933, 2.93, 24.812], [-14.118, 5.704, 23.164], [-11.394, 7.554, 19.168], [-13.793, 8.084, 20.444], [-13.889, 5.236, 16.523], [-12.193, 6.882, 24.782], [-9.93, 5.631, 23.381], [-8.34, 4.928, 19.096], [-9.809, 7.7, 21.369], [-10.408, 5.33, 16.45], [-7.5, 7.061, 24.73], [-11.921, 9.114, 23.073], [-9.153, 10.885, 17.269], [-12.046, 11.684, 21.209], [-12.848, 9.134, 16.472], [-9.851, 10.116, 24.66], [-5.703, 5.686, 23.262], [-3.539, 7.094, 19.437], [-5.808, 7.972, 20.663], [-5.969, 5.036, 16.498], [-3.557, 6.672, 24.808], [-7.776, 9.268, 23.078], [-6.433, 10.241, 18.916], [-7.829, 11.679, 20.847], [-8.229, 7.889, 16.446], [-5.918, 10.608, 24.67], [-9.953, 12.735, 23.233], [-8.272, 13.498, 18.626], [-9.982, 15.166, 21.693], [-11.797, 12.631, 16.466], [-8.026, 14.096, 24.772], [-0.054, -0.019, 14.504], [-0.913, 5.35, 14.484], [-1.985, 2.405, 14.574], [-3.125, -0.474, 14.582], [-4.147, -3.589, 14.673], [-3.079, 7.696, 14.671], [-4.139, 4.707, 14.544], [-5.271, 1.764, 14.578], [-6.169, -1.117, 14.498], [-7.22, -4.17, 14.455], [-7.306, 4.103, 14.496], [-8.217, 1.154, 14.496], [-3.441, 9.537, 12.055], [-2.409, 4.172, 12.055], [-3.441, 1.192, 12.055], [-4.474, -1.788, 12.055], [-7.571, 5.96, 12.055], [-4.474, 6.556, 12.055], [-5.506, 3.576, 12.055], [-6.538, 0.596, 12.055], [-7.571, -2.384, 12.055], [-8.603, -5.364, 12.055], [-8.603, 2.98, 12.055], [-9.635, 0.0, 12.055], [0.0, 0.0, 9.434], [-1.032, 5.364, 9.434], [-2.065, 2.384, 9.434], [-3.097, -0.596, 9.434], [-4.13, -3.576, 9.434], [-3.097, 7.748, 9.434], [-4.13, 4.768, 9.434], [-5.162, 1.788, 9.434], [-6.194, -1.192, 9.434], [-7.227, -4.172, 9.434], [-7.227, 4.172, 9.434], [-8.259, 1.192, 9.434], [-3.441, 9.537, 7.0], [-2.409, 4.172, 7.0], [-3.441, 1.192, 7.0], [-4.474, -1.788, 7.0], [-7.571, 5.96, 7.0], [-4.474, 6.556, 7.0], [-5.506, 3.576, 7.0], [-6.538, 0.596, 7.0], [-7.571, -2.384, 7.0], [-8.603, -5.364, 7.0], [-8.603, 2.98, 7.0], [-9.635, 0.0, 7.0]]}, "structure_after_dft": {"cell_A": [[-2.065, 10.729, 0.0], [-8.259, -7.152, 0.0], [0.0, 0.0, 31.812]], "symbols": ["Bi", "Bi", "Se", "Se", "Se", "Bi", "Bi", "Se", "Se", "Se", "Bi", "Bi", "Se", "Se", "Se", "Bi", "Bi", "Se", "Se", "Se", "Bi", "Bi", "Se", "Se", "Se", "Bi", "Bi", "Se", "Se", "Se", "Bi", "Bi", "Se", "Se", "Se", "Hf", "Hf", "Hf", "Hf", "Hf", "Hf", "Hf", "Hf", "Hf", "Hf", "Hf", "Hf", "Hf", "Hf", "Hf", "Hf", "Hf", "Hf", "Hf", "Hf", "Hf", "Hf", "Hf", "Hf", "Hf", "Hf", "Hf", "Hf", "Hf", "Hf", "Hf", "Hf", "Hf", "Hf", "Hf", "Hf", "Hf", "Hf", "Hf", "Hf", "Hf", "Hf", "Hf", "Hf", "Hf", "Hf", "Hf", "Hf"], "positions_A": [[-11.901, 1.889, 23.083], [-11.318, 4.284, 19.05], [-11.887, 4.445, 21.713], [-13.124, 1.388, 16.568], [-9.933, 2.923, 24.761], [-14.114, 5.728, 23.07], [-11.408, 7.386, 19.109], [-13.761, 8.047, 20.484], [-13.87, 5.214, 16.548], [-12.16, 6.909, 24.688], [-9.911, 5.647, 23.281], [-8.247, 5.005, 19.041], [-9.772, 7.693, 21.253], [-10.457, 5.349, 16.438], [-7.451, 7.056, 24.604], [-11.914, 9.111, 22.971], [-9.079, 10.933, 17.264], [-12.032, 11.712, 21.106], [-12.842, 9.179, 16.505], [-9.832, 10.112, 24.58], [-5.702, 5.678, 23.063], [-3.554, 7.048, 19.428], [-5.801, 7.915, 20.713], [-5.95, 5.043, 16.509], [-3.558, 6.643, 24.659], [-7.735, 9.295, 22.995], [-6.379, 10.266, 18.926], [-7.803, 11.697, 20.859], [-8.241, 7.862, 16.471], [-5.885, 10.6, 24.583], [-9.945, 12.713, 23.229], [-8.184, 13.553, 18.621], [-9.997, 15.102, 21.626], [-11.794, 12.682, 16.479], [-7.982, 14.093, 24.673], [-0.041, 0.002, 14.497], [-0.919, 5.36, 14.506], [-2.008, 2.383, 14.521], [-3.127, -0.474, 14.608], [-4.158, -3.574, 14.66], [-3.081, 7.729, 14.657], [-4.131, 4.73, 14.553], [-5.256, 1.763, 14.556], [-6.202, -1.125, 14.498], [-7.233, -4.167, 14.464], [-7.295, 4.088, 14.512], [-8.218, 1.148, 14.495], [-3.441, 9.537, 12.093], [-2.409, 4.172, 12.093], [-3.441, 1.192, 12.093], [-4.474, -1.788, 12.093], [-7.571, 5.96, 12.093], [-4.474, 6.556, 12.093], [-5.506, 3.576, 12.093], [-6.538, 0.596, 12.093], [-7.571, -2.384, 12.093], [-8.603, -5.364, 12.093], [-8.603, 2.98, 12.093], [-9.635, 0.0, 12.093], [0.0, 0.0, 9.449], [-1.032, 5.364, 9.449], [-2.065, 2.384, 9.449], [-3.097, -0.596, 9.449], [-4.13, -3.576, 9.449], [-3.097, 7.748, 9.449], [-4.13, 4.768, 9.449], [-5.162, 1.788, 9.449], [-6.194, -1.192, 9.449], [-7.227, -4.172, 9.449], [-7.227, 4.172, 9.449], [-8.259, 1.192, 9.449], [-3.441, 9.537, 7.078], [-2.409, 4.172, 7.078], [-3.441, 1.192, 7.078], [-4.474, -1.788, 7.078], [-7.571, 5.96, 7.078], [-4.474, 6.556, 7.078], [-5.506, 3.576, 7.078], [-6.538, 0.596, 7.078], [-7.571, -2.384, 7.078], [-8.603, -5.364, 7.078], [-8.603, 2.98, 7.078], [-9.635, 0.0, 7.078]]}}, {"contact_thickness": "5 planes", "contact_strains": [-0.0099, -0.0099], "area_A2": 103.38, "weight": 0.5, "values": {"electron_barrier_eV": -0.814, "hole_barrier_eV": 1.586, "work_function_of_slab_underside_eV": 4.606, "vacuum_level_change_on_adding_sheet_eV": 0.211, "rigid_work_of_separation_J_per_m2": 5.284, "spacing_between_outer_planes_A": 1.954}, "largest_force_eV_per_A": 0.023, "structure_from_learned_potential": {"cell_A": [[-2.065, 10.729, 0.0], [-8.259, -7.152, 0.0], [0.0, 0.0, 34.363]], "symbols": ["Bi", "Bi", "Se", "Se", "Se", "Bi", "Bi", "Se", "Se", "Se", "Bi", "Bi", "Se", "Se", "Se", "Bi", "Bi", "Se", "Se", "Se", "Bi", "Bi", "Se", "Se", "Se", "Bi", "Bi", "Se", "Se", "Se", "Bi", "Bi", "Se", "Se", "Se", "Hf", "Hf", "Hf", "Hf", "Hf", "Hf", "Hf", "Hf", "Hf", "Hf", "Hf", "Hf", "Hf", "Hf", "Hf", "Hf", "Hf", "Hf", "Hf", "Hf", "Hf", "Hf", "Hf", "Hf", "Hf", "Hf", "Hf", "Hf", "Hf", "Hf", "Hf", "Hf", "Hf", "Hf", "Hf", "Hf", "Hf", "Hf", "Hf", "Hf", "Hf", "Hf", "Hf", "Hf", "Hf", "Hf", "Hf", "Hf", "Hf", "Hf", "Hf", "Hf", "Hf", "Hf", "Hf", "Hf", "Hf", "Hf", "Hf", "Hf"], "positions_A": [[-15.651, 0.785, 25.643], [-13.396, 2.866, 21.694], [-15.583, 3.248, 23.497], [-15.986, 0.519, 18.972], [-13.451, 1.954, 27.237], [-17.61, 4.41, 25.814], [-16.154, 5.409, 21.748], [-17.689, 6.998, 23.42], [-18.555, 3.278, 18.986], [-15.506, 5.422, 27.333], [-13.522, 4.308, 25.578], [-12.864, 7.184, 21.374], [-13.616, 6.84, 24.028], [-14.992, 3.811, 19.052], [-11.478, 5.556, 27.224], [-15.573, 7.91, 25.861], [-13.646, 9.946, 20.073], [-15.547, 10.236, 24.054], [-15.803, 7.236, 19.096], [-13.613, 9.065, 27.363], [-9.428, 4.369, 25.754], [-6.003, 7.063, 21.433], [-9.428, 6.787, 23.818], [-8.886, 4.318, 19.026], [-7.522, 5.697, 27.277], [-11.49, 7.922, 25.752], [-10.171, 8.513, 21.889], [-11.331, 10.432, 23.488], [-11.266, 7.002, 18.905], [-9.409, 9.277, 27.3], [-13.598, 11.522, 25.681], [-10.931, 12.572, 21.756], [-13.551, 13.718, 23.699], [-13.794, 13.082, 19.101], [-11.343, 12.803, 27.299], [-0.055, -0.053, 17.071], [-1.048, 5.355, 17.06], [-2.143, 2.289, 16.95], [-3.092, -0.645, 17.111], [-4.038, -3.595, 17.013], [-3.059, 7.687, 17.166], [-4.062, 4.808, 17.176], [-5.176, 1.866, 17.084], [-6.217, -1.144, 17.188], [-7.22, -4.24, 17.158], [-7.153, 4.202, 17.085], [-8.258, 1.319, 16.991], [-3.441, 9.537, 14.589], [-2.409, 4.172, 14.589], [-3.441, 1.192, 14.589], [-4.474, -1.788, 14.589], [-7.571, 5.96, 14.589], [-4.474, 6.556, 14.589], [-5.506, 3.576, 14.589], [-6.538, 0.596, 14.589], [-7.571, -2.384, 14.589], [-8.603, -5.364, 14.589], [-8.603, 2.98, 14.589], [-9.635, 0.0, 14.589], [0.0, 0.0, 12.021], [-1.032, 5.364, 12.021], [-2.065, 2.384, 12.021], [-3.097, -0.596, 12.021], [-4.13, -3.576, 12.021], [-3.097, 7.748, 12.021], [-4.13, 4.768, 12.021], [-5.162, 1.788, 12.021], [-6.194, -1.192, 12.021], [-7.227, -4.172, 12.021], [-7.227, 4.172, 12.021], [-8.259, 1.192, 12.021], [-3.441, 9.537, 9.441], [-2.409, 4.172, 9.441], [-3.441, 1.192, 9.441], [-4.474, -1.788, 9.441], [-7.571, 5.96, 9.441], [-4.474, 6.556, 9.441], [-5.506, 3.576, 9.441], [-6.538, 0.596, 9.441], [-7.571, -2.384, 9.441], [-8.603, -5.364, 9.441], [-8.603, 2.98, 9.441], [-9.635, 0.0, 9.441], [0.0, 0.0, 7.0], [-1.032, 5.364, 7.0], [-2.065, 2.384, 7.0], [-3.097, -0.596, 7.0], [-4.13, -3.576, 7.0], [-3.097, 7.748, 7.0], [-4.13, 4.768, 7.0], [-5.162, 1.788, 7.0], [-6.194, -1.192, 7.0], [-7.227, -4.172, 7.0], [-7.227, 4.172, 7.0], [-8.259, 1.192, 7.0]]}, "structure_after_dft": {"cell_A": [[-2.065, 10.729, 0.0], [-8.259, -7.152, 0.0], [0.0, 0.0, 34.363]], "symbols": ["Bi", "Bi", "Se", "Se", "Se", "Bi", "Bi", "Se", "Se", "Se", "Bi", "Bi", "Se", "Se", "Se", "Bi", "Bi", "Se", "Se", "Se", "Bi", "Bi", "Se", "Se", "Se", "Bi", "Bi", "Se", "Se", "Se", "Bi", "Bi", "Se", "Se", "Se", "Hf", "Hf", "Hf", "Hf", "Hf", "Hf", "Hf", "Hf", "Hf", "Hf", "Hf", "Hf", "Hf", "Hf", "Hf", "Hf", "Hf", "Hf", "Hf", "Hf", "Hf", "Hf", "Hf", "Hf", "Hf", "Hf", "Hf", "Hf", "Hf", "Hf", "Hf", "Hf", "Hf", "Hf", "Hf", "Hf", "Hf", "Hf", "Hf", "Hf", "Hf", "Hf", "Hf", "Hf", "Hf", "Hf", "Hf", "Hf", "Hf", "Hf", "Hf", "Hf", "Hf", "Hf", "Hf", "Hf", "Hf", "Hf", "Hf", "Hf"], "positions_A": [[-15.674, 0.8, 25.48], [-13.452, 2.777, 21.599], [-15.648, 3.252, 23.383], [-16.014, 0.528, 19.009], [-13.509, 1.979, 27.136], [-17.648, 4.452, 25.657], [-16.166, 5.488, 21.688], [-17.707, 7.091, 23.334], [-18.579, 3.271, 19.044], [-15.539, 5.412, 27.199], [-13.563, 4.311, 25.466], [-12.861, 7.245, 21.278], [-13.677, 6.859, 23.939], [-15.004, 3.79, 19.073], [-11.518, 5.577, 27.097], [-15.575, 7.954, 25.774], [-13.62, 10.012, 20.03], [-15.54, 10.268, 23.988], [-15.815, 7.193, 19.084], [-13.58, 9.078, 27.276], [-9.458, 4.402, 25.647], [-6.063, 6.949, 21.33], [-9.454, 6.764, 23.694], [-8.846, 4.262, 19.061], [-7.563, 5.749, 27.161], [-11.522, 7.946, 25.615], [-10.154, 8.61, 21.837], [-11.402, 10.494, 23.394], [-11.212, 6.956, 18.927], [-9.452, 9.315, 27.136], [-13.608, 11.559, 25.617], [-10.979, 12.678, 21.681], [-13.573, 13.722, 23.608], [-13.791, 13.114, 19.082], [-11.35, 12.839, 27.194], [-0.04, -0.057, 17.068], [-1.047, 5.348, 17.09], [-2.149, 2.299, 16.983], [-3.085, -0.648, 17.092], [-4.047, -3.607, 17.064], [-3.072, 7.723, 17.098], [-4.1, 4.789, 17.136], [-5.159, 1.859, 17.08], [-6.207, -1.146, 17.175], [-7.196, -4.261, 17.148], [-7.152, 4.165, 17.059], [-8.279, 1.312, 17.035], [-3.441, 9.537, 14.612], [-2.409, 4.172, 14.612], [-3.441, 1.192, 14.612], [-4.474, -1.788, 14.612], [-7.571, 5.96, 14.612], [-4.474, 6.556, 14.612], [-5.506, 3.576, 14.612], [-6.538, 0.596, 14.612], [-7.571, -2.384, 14.612], [-8.603, -5.364, 14.612], [-8.603, 2.98, 14.612], [-9.635, 0.0, 14.612], [0.0, 0.0, 12.075], [-1.032, 5.364, 12.075], [-2.065, 2.384, 12.075], [-3.097, -0.596, 12.075], [-4.13, -3.576, 12.075], [-3.097, 7.748, 12.075], [-4.13, 4.768, 12.075], [-5.162, 1.788, 12.075], [-6.194, -1.192, 12.075], [-7.227, -4.172, 12.075], [-7.227, 4.172, 12.075], [-8.259, 1.192, 12.075], [-3.441, 9.537, 9.479], [-2.409, 4.172, 9.479], [-3.441, 1.192, 9.479], [-4.474, -1.788, 9.479], [-7.571, 5.96, 9.479], [-4.474, 6.556, 9.479], [-5.506, 3.576, 9.479], [-6.538, 0.596, 9.479], [-7.571, -2.384, 9.479], [-8.603, -5.364, 9.479], [-8.603, 2.98, 9.479], [-9.635, 0.0, 9.479], [0.0, 0.0, 7.106], [-1.032, 5.364, 7.106], [-2.065, 2.384, 7.106], [-3.097, -0.596, 7.106], [-4.13, -3.576, 7.106], [-3.097, 7.748, 7.106], [-4.13, 4.768, 7.106], [-5.162, 1.788, 7.106], [-6.194, -1.192, 7.106], [-7.227, -4.172, 7.106], [-7.227, 4.172, 7.106], [-8.259, 1.192, 7.106]]}}], "notes_on_the_results": {"notes": ["in the slab's own method the sheet's conduction edge lies at −0.30 eV from the Fermi level, so with 0.1 eV of smearing electrons enter that band and hold the Fermi level there; the electron barrier uses HSE06's edge with its spin–orbit shift, which lies at −0.51 eV from that one", "a negative electron barrier means that there is none, and its size is overstated, by up to 0.51 eV, since in the slab's own method, which has no spin–orbit coupling, that band begins to fill so much later", "a bond in the sheet has changed by over 10%, so the barriers only say where the free sheet's edges would lie"]}, "run_times": ["starting structure from the learned potential PET-MAD, 2 runs (83 to 95 atoms): 94 to 115 s each on 16 vCPUs (AMD EPYC).", "r²SCAN+rVV10 relaxation in our DFT code, 2 runs (83 to 95 atoms): 2,803 to 4,189 s each on 16 vCPUs (AMD EPYC, Intel Xeon).", "r²SCAN+rVV10 single point in our DFT code, 2 runs (83 to 95 atoms): 327 to 497 s each on 60 vCPUs (AMD EPYC).", "r²SCAN+rVV10 single points on the whole and its two parts in our DFT code, 2 runs (83 to 95 atoms): 549 to 600 s each on 16 vCPUs (AMD EPYC).", "HSE06 run on the free sheet of Bi₂Se₃ for its spin–orbit shifts, without the coupling, started from r²SCAN, in our DFT code (5 atoms): 58 s on 16 vCPUs (Intel Xeon).", "HSE06 run on the free sheet of Bi₂Se₃ for its spin–orbit shifts, with the coupling, started from r²SCAN, in our DFT code (5 atoms): 725 s on 16 vCPUs (Intel Xeon)."]}